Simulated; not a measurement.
{"formula": "MnAsS4", "space_group": "C2/m", "property": "lattice thermal conductivity", "of": {"temperature_K": 300}, "method": {"name": "the phonons' Boltzmann equation with three-phonon, four-phonon and isotope scattering but none by electrons or spins, and wave-like tunnelling between branches, on forces from r²SCAN+rVV10", "program": "The DFT code, phono3py 4.13 and FourPhonon 1.3, with our own scripts for the force constants", "known_error": "In our test on six metals, against the lattice's part in published calculations that have the electrons' scattering, three came within 15% and three were about 2 to 4 times too high, and four carbides and nitrides that we checked for their high values were 4 to 9 times too high."}, "notes": ["The conductivity is a mean over directions, for the perfect lattice as it is at 0 K, whether or not that survives to this temperature.", "The force constants were fitted to the forces in 244 randomly displaced supercells, without the long-range forces of Born charges, which need a gap.", "Across weak bonds the value is the least sure: in three layered crystals, other random supercells moved it by 11 to 24%, and the ratio of the best direction to the worst by up to 37%.", "The forces are those of the ferromagnetic state that was calculated, at 0 K. Heat that the spins carry is left out, and so is their scattering of phonons. That scattering would lower the lattice's part, above all where the spins are disordered.", "The strongest bonds set the cubic forces' share, which says little of a loosely held atom.", "The carriers' medians are weighted by the heat that each mode carries, and that of the free path needn't be the product of the other two. These medians follow whichever modes still carry the heat, so more scattering can raise them.", "The carriers' speed along a direction is only its part that way, and the figures that name no direction are of the mean.", "Branches are counted from the lowest at each wavevector.", "The phonons' mesh has 2,090 wavevectors, and a listed mode's share of the heat is that of all its equivalent wavevectors together. The modes nearest Γ also stand for the longer waves that the mesh misses, so their shares, and those of the lowest frequencies, depend on the mesh.", "Tunnelling between branches is in the conductivity, and is left out of the shares of the heat and of the medians.", "The grains' walls are taken to scatter every phonon. The values by axis within one grain include tunnelling.", "The crystal is taken as perfectly ordered, and any mixing of its elements on one kind of site, as in a solid solution, would usually lower the conductivity, and greatly if their masses differ widely.", "An element's sites are numbered in the order in which the structure lists them.", "The heat capacity and the diffusivity too are the vibrations' alone.", "The supercells' electrons are smeared by 0.2 eV, which weakens any anomaly that comes from the Fermi surface.", "Wavevectors q are in the reciprocal axes of the conventional cell.", "The remaining notes are on the crystal's structure and ground state.", "Without a U, r²SCAN+rVV10 can turn an insulating sulfide or selenide with moments into a metal, as r²SCAN did GaV₄S₈ in our tests, though most such metals had no gap in HSE06 either.", "r²SCAN+rVV10 can give a metal moments that are too large, or that the real one lacks, and can choose the wrong order."], "caution": "The crystal's structure or ground state is in some doubt; see the notes after the results.", "structure": {"cell": {"a": 11.625, "b": 3.39, "c": 5.941, "beta": 99.62}, "sites": [["Mn", "2a", 0, 0, 0], ["As", "2d", 0, 0.5, 0.5], ["S", "4i", 0.1188, 0, 0.3536], ["S", "4i", 0.386, 0, 0.1213]], "relaxed_in": "r²SCAN+rVV10", "starting_structure": "a calculated one from the Alexandria database"}, "values": {"conductivity_W_per_m_K": 15, "conductivity_by_axis_W_per_m_K": {"a": 2.6, "b": 22, "c": 22}, "principal_conductivities_W_per_m_K": [2.0, 22, 22], "isotopically_pure_conductivity_W_per_m_K": 15, "conductivity_in_100_nm_grains_W_per_m_K": 9.0, "conductivity_by_axis_within_one_100_nm_grain_W_per_m_K": {"a": 1.2, "b": 13, "c": 13}, "frequency_below_which_heat_is_carried_in_100_nm_grains_cm-1": {"50%": 95, "90%": 189}, "percent_of_heat_by_the_lowest_three_branches_in_100_nm_grains": 70, "lattice_thermal_diffusivity_mm2_per_s": 8.0, "isochoric_heat_capacity_MJ_per_m3_K": 1.92, "heat_carriers": {"median_free_path_nm": 57, "median_speed_km_per_s": 3.6, "median_lifetime_ps": 13, "percent_of_heat_capacity_that_carries_half_the_heat": 2.2}, "heat_carriers_along_the_best_direction": {"median_speed_km_per_s": 3.1, "median_lifetime_ps": 13, "percent_of_heat_capacity_that_carries_half_the_heat": 1.2}, "heat_carriers_along_the_worst_direction": {"median_speed_km_per_s": 1.7, "median_lifetime_ps": 62, "percent_of_heat_capacity_that_carries_half_the_heat": 0.1}, "frequency_below_which_heat_is_carried_cm-1": {"50%": 72, "90%": 158}, "percent_of_heat_by_frequency_cm-1": {"0 to 25": 8, "25 to 50": 27, "50 to 75": 18, "75 to 100": 13, "100 to 125": 13, "125 to 150": 9, "150 to 175": 5, "175 to 200": 2, "200 to 225": 1, "over 225": 4}, "percent_of_heat_by_branch": {"1": 17, "2": 26, "3": 36, "4": 8, "5": 6, "6": 2, "7 to 18": 5}, "modes_that_carry_the_most_heat": [{"branch": 3, "at": "q = (1/5, 1/19, 0)", "equivalent_wavevectors": 4, "frequency_cm-1": 34, "speed_km_per_s": 5.9, "lifetime_ps": 80, "percent_of_heat": 2.1}, {"branch": 3, "at": "q = (0, 1/19, 0)", "equivalent_wavevectors": 2, "frequency_cm-1": 33, "speed_km_per_s": 6.2, "lifetime_ps": 100, "percent_of_heat": 1.7}, {"branch": 3, "at": "q = (0, 0, 1/11)", "equivalent_wavevectors": 2, "frequency_cm-1": 34, "speed_km_per_s": 6.7, "lifetime_ps": 81, "percent_of_heat": 1.5}, {"branch": 3, "at": "q = (1/5, 0, −1/11)", "equivalent_wavevectors": 2, "frequency_cm-1": 36, "speed_km_per_s": 6.4, "lifetime_ps": 64, "percent_of_heat": 1.1}, {"branch": 3, "at": "q = (0, 1/19, 1/11)", "equivalent_wavevectors": 4, "frequency_cm-1": 47, "speed_km_per_s": 6.4, "lifetime_ps": 36, "percent_of_heat": 1.1}, {"branch": 2, "at": "q = (1/5, 1/19, 0)", "equivalent_wavevectors": 4, "frequency_cm-1": 23, "speed_km_per_s": 3.9, "lifetime_ps": 89, "percent_of_heat": 1.1}, {"branch": 3, "at": "q = (1/5, 1/19, −1/11)", "equivalent_wavevectors": 4, "frequency_cm-1": 48, "speed_km_per_s": 6.3, "lifetime_ps": 35, "percent_of_heat": 1.0}, {"branch": 2, "at": "q = (0, 1/19, 0)", "equivalent_wavevectors": 2, "frequency_cm-1": 22, "speed_km_per_s": 4.2, "lifetime_ps": 130, "percent_of_heat": 0.9}], "heat_capacity_weighted_anharmonic_linewidth_percent_of_frequency": 0.92, "cubic_forces_at_classical_thermal_displacements_percent_of_harmonic": 16, "four_phonon_percent_of_heat_carrying_phonons_scattering": 5, "tunnelling_percent_of_conductivity": 1}, "ground_state": {"method": "r²SCAN+rVV10", "program": "dft", "energy_above_hull_meV_per_atom": 52, "magnetic_order": "ferromagnetic", "kind_of_order_is_decided_in_this_method": false}, "notes_on_the_results": {"notes": ["The direction of the lowest principal value lies along the normal to b and c.", "In r²SCAN+rVV10 the crystal has no gap, or one of under 0.1 eV. Heat that electrons carry, which is most of a good metal's, is left out, and so is their scattering of phonons. In our test, InAs, InSb and black phosphorus, whose calculated gaps are under 0.1 eV, came within 13% of their measured conductivities. Cu, TiC and θ-TaN came within 15% of the lattice's part in published calculations that have that scattering, but W was 4 times as high. Al was about 2 to 3.5 times as high as published even without it. TiN, HfN, TaC and NbC, which were checked for their high values, were 4 to 9 times as high as published lattice parts.", "The conductivity would be 6% higher without four-phonon scattering, and 8% lower in the relaxation-time approximation.", "Our own correction for the longest sound waves, which phono3py's mesh samples poorly, gives 7% of the conductivity.", "By the fitted force constants, the lowest optical mode at Γ is 130 cm⁻¹, moving the atoms mostly along b, with 61% of its kinetic energy on As, 20% on Mn and 19% on S (19% on S2); and the lowest mode of the waves that double the cell, at the zone-boundary point q = (1, 0, 0), is 26 cm⁻¹, moving the atoms mostly along b, with 49% of its kinetic energy on S (24% on S2 and 24% on S1), 30% on As and 22% on Mn. Under 40 cm⁻¹ the fit can be off by tens of cm⁻¹, and can hide a weak instability. A mode can be low because its atoms are heavy, so these shares needn't show which atom is held most loosely.", "A separate calculation of its harmonic spectrum, by frozen waves, found no imaginary mode at its own wavevectors.", "The remaining notes are on the crystal's structure and ground state.", "The magnetic order is undecided, since the lowest states are too close to rank with confidence."]}, "run_times": {"this_property": ["Drawing of randomly displaced supercells: 1 s on 4 vCPUs (Intel Xeon).", "r²SCAN+rVV10 single point, 248 runs (spin-polarised): from 12 s (18 atoms, 48 k-points) to 72 s (30 atoms, 100 k-points) on 16 vCPUs (AMD EPYC), summing to 1.9 h.", "phono3py and FourPhonon, phonon Boltzmann transport with three-phonon scattering and randomly sampled four-phonon processes, after a fit of force constants to given forces (6 atoms, 2,090 three-phonon q-points): 6.7 min on 16 vCPUs (AMD EPYC).", "Together these used 32 vCPU-hours."]}}